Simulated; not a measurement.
{"subject": "Segregation of Si to the coincidence interface of Cu(001) with TiN(001)", "series": ["Guests at the coincidence interface of Cu(001) with TiN(001), in which the guest changes", "Si at the interfaces of Cu (fcc), in which the other material or the faces that meet changes"], "method": "Plane-wave PAW r²SCAN, at a cutoff of 510 eV, with no spin–orbit coupling, zero-point energy or entropy. The periodic cell has 177 sites and one guest for every 0.83 nm² of the interface, 9.1 Å from its images. Its size is fixed, and its second interface, whose atoms are held, is 15.0 Å away across the Cu. The learned potential PET-MAD proposed forms at the interface from 76 starts. r²SCAN relaxed 9 of those forms, mostly the likeliest to be lowest. The perfect crystal, in a cell of 108 sites, was searched likewise. The starts had the guest both on sites and in holes, and an atom that it replaces goes to the perfect crystal. A guest beside a vacancy wasn't tried, and a large one may lie lower there. Nor was it tried on the sites of the TiN or inside that, where it may lie lower. Relaxations ran to 0.015 eV/Å, looser than the program's default, on 5 k-points with a Gaussian smearing of 0.25 eV. Each energy is a single point on 30 k-points, at a smearing of 0.15 eV, with a search for lower electronic states, extrapolated to no smearing. In those the program solves a few k-points and interpolates to the rest, which isn't its default, and the search's trials take a coarser mesh. The other cells' meshes are about as dense. The other methods are such single points on r²SCAN's lowest structures, scaled to their own volume of Cu: PBEsol (480 eV, lengths × 0.9964) and RPBE (480 eV, lengths × 1.0269). Neighbours are an element's atoms up to 1.25 times as far as its nearest. A segregation energy is a form's energy less that of the guest's lowest form in the perfect crystal, so a negative one means that the interface binds it. Whether the guest would dissolve or precipitate isn't tested.", "known_errors": "In our tests on 6 cases at interfaces, twice the area moved the lowest segregation energy by 0.04 eV on average (8% of the mean size, and at most 0.11 eV), and the change in the work of separation by 0.07 eV on average (8% of the mean size, and at most 0.18 eV). Harder searches on other potentials found a form over 0.05 eV lower, in the bulk or at the interface, in none of 20 random cases, and on the faces in 4 of 20. None of those tests had a compound wire or SiO2. ", "lab_check": "Too few measurements could be compared to pass or fail our segregation energies at interfaces. Against the only one, a loosely measured enthalpy at Al's interface with Al₂O₃, r²SCAN bound the guest too weakly, by 57% of the measured size.", "clean_interface": {"method": "r²SCAN", "surface_cells_of_wire_and_partner": [13, 9], "angle_between_their_shortest_lattice_vectors_deg": 33.7, "wire_strain_percent": 0, "partner_principal_strains_percent": [1.5, 1.5], "wire_thickness_A": 15.0, "partner_thickness_A": 8.6, "wire_atoms_in_a_full_layer": 13, "wire_atoms_added_at_the_interface": 1, "wires_outer_layers": [{"atoms": 14, "spacing_from_the_partners_first_layer_A": 2.32}], "pairs_across_the_interface": {"Cu-N": {"shortest_A": 1.99, "within_2.44_A": {"pairs_per_nm2": 7.2, "mean_A": 2.01}}, "Cu-Ti": {"shortest_A": 2.67, "within_3.5_A": {"pairs_per_nm2": 45.7, "mean_A": 2.96}}}, "work_of_separation_J_m2": 1.44, "parted_face": "The faces keep the interface's own arrangement or number of atoms, so they aren't both perfect.", "work_of_adhesion_against_a_perfect_face_J_m2": 1.32, "work_of_parting_one_layer_within_the_wire_J_m2": 2.85, "found_by": "learned potentials' searches over translations and the number of the wire's atoms, with the lowest forms relaxed in r²SCAN. The orientation and termination were chosen, and the interface was kept sharp."}, "in_the_perfect_crystal": [{"form": "in place of Cu", "r²SCAN": {"site_without_the_guest": {"neighbours": "12 Cu at a mean 2.53 Å", "Voronoi_volume_A3": 11.4}, "guest_to_neighbours_A": {"Cu": [2.52, 2.52, 2.52, 2.52, 2.52, 2.52, 2.52, 2.52, 2.52, 2.52, 2.52, 2.52]}, "guest_Voronoi_volume_A3": 11.3, "largest_move_of_the_host_A": 0.02, "guest_Bader_charge_e": 0.1}}], "at_the_interface": [{"form": "in place of Cu, 1.6 Å from the plane", "such_places_per_nm2": 2.41, "r²SCAN": {"site_without_the_guest": {"neighbours": "9 Cu at a mean 2.48 Å and 1 Ti at a mean 2.69 Å", "Voronoi_volume_A3": 11.8}, "guest_to_neighbours_A": {"Cu": [2.28, 2.31, 2.36, 2.38, 2.39, 2.42, 2.53, 2.55, 2.84], "Ti": [2.72]}, "guest_Voronoi_volume_A3": 11.4, "largest_move_of_the_host_A": 0.09, "guest_Bader_charge_e": -0.08, "segregation_energy_eV": -0.34}}, {"form": "in place of Cu, 1.4 Å from the plane", "such_places_per_nm2": 2.41, "r²SCAN": {"site_without_the_guest": {"neighbours": "9 Cu at a mean 2.54 Å, 1 Ti at a mean 2.67 Å and 4 N at a mean 3.41 Å", "Voronoi_volume_A3": 12.7}, "guest_to_neighbours_A": {"Cu": [2.29, 2.31, 2.35, 2.45, 2.54, 2.54, 2.57, 2.62], "Ti": [2.7]}, "guest_Voronoi_volume_A3": 12.3, "largest_move_of_the_host_A": 0.08, "guest_Bader_charge_e": -0.07, "segregation_energy_eV": -0.31}}, {"form": "in place of Cu, 3.1 Å from the plane (the tightest site)", "such_places_per_nm2": 2.41, "r²SCAN": {"site_without_the_guest": {"neighbours": "11 Cu at a mean 2.51 Å", "Voronoi_volume_A3": 11.5}, "guest_to_neighbours_A": {"Cu": [2.41, 2.42, 2.42, 2.43, 2.47, 2.47, 2.47, 2.49, 2.52, 2.59, 2.73]}, "guest_Voronoi_volume_A3": 11.2, "largest_move_of_the_host_A": 0.07, "guest_Bader_charge_e": 0.14, "segregation_energy_eV": -0.2}}, {"form": "in place of Cu, 3.3 Å from the plane", "such_places_per_nm2": 2.41, "r²SCAN": {"site_without_the_guest": {"neighbours": "11 Cu at a mean 2.51 Å", "Voronoi_volume_A3": 11.5}, "guest_to_neighbours_A": {"Cu": [2.3, 2.32, 2.33, 2.34, 2.42, 2.49, 2.58, 2.6, 2.67, 2.69, 2.75]}, "guest_Voronoi_volume_A3": 11.3, "largest_move_of_the_host_A": 0.06, "guest_Bader_charge_e": 0.2, "segregation_energy_eV": -0.2}}, {"form": "in place of Cu, 1.4 Å from the plane", "such_places_per_nm2": 2.41, "r²SCAN": {"site_without_the_guest": {"neighbours": "9 Cu at a mean 2.53 Å, 2 Ti at a mean 3.06 Å and 2 N at a mean 3.10 Å", "Voronoi_volume_A3": 12.6}, "guest_to_neighbours_A": {"Cu": [2.33, 2.39, 2.4, 2.4, 2.44, 2.45, 2.52, 2.53, 2.8], "Ti": [2.79], "N": [3.1, 3.4, 3.69]}, "guest_Voronoi_volume_A3": 12.0, "largest_move_of_the_host_A": 0.2, "guest_Bader_charge_e": -0.03, "segregation_energy_eV": -0.12}}, {"form": "in place of Cu, 0.8 Å from the plane", "such_places_per_nm2": 2.41, "r²SCAN": {"site_without_the_guest": {"neighbours": "1 N at a mean 1.99 Å, 7 Cu at a mean 2.53 Å and 4 Ti at a mean 2.93 Å", "Voronoi_volume_A3": 12.0}, "guest_to_neighbours_A": {"N": [1.85], "Cu": [2.29, 2.36, 2.38, 2.44, 2.51]}, "guest_Voronoi_volume_A3": 11.6, "largest_move_of_the_host_A": 0.3, "guest_Bader_charge_e": 0.56, "segregation_energy_eV": -0.11}}, {"form": "in place of Cu, 2.6 Å from the plane (the roomiest site)", "such_places_per_nm2": 2.41, "r²SCAN": {"site_without_the_guest": {"neighbours": "13 Cu at a mean 2.70 Å", "Voronoi_volume_A3": 13.3}, "guest_off_that_site_A": 0.43, "guest_to_neighbours_A": {"Cu": [2.37, 2.38, 2.42, 2.47, 2.47, 2.48, 2.57, 2.81, 2.91]}, "guest_Voronoi_volume_A3": 13.2, "largest_move_of_the_host_A": 0.11, "guest_Bader_charge_e": 0.12, "segregation_energy_eV": 0.05}}], "lowest_form": {"segregation_energy_eV": {"r²SCAN": -0.34, "PBEsol": -0.28, "RPBE": -0.34}, "agreement": "The methods agree on the sign. In r²SCAN, PBEsol and RPBE the interface binds the guest. They span 0.06 eV, or 18% of the largest."}, "cohesion": {"method": "The cell is parted between its two materials by 13 Å of vacuum, with a dipole correction, and relaxed. The change in the work of separation is the guest's energy on the faces less that in its lowest form at the interface (Rice and Wang's measure), so a positive one strengthens it and a negative one embrittles it. This is ideal brittle parting, with no plasticity, and it matters only as far as the guest gathers there. r²SCAN relaxed 5 of the potential's forms on the faces. The two materials stay joined at the cell's second interface.", "lab_check": "This sort missed its lab check, of the sign of a guest's effect on adhesion. With the guest in the lowest form that counted on either face, r²SCAN (in some cases r²SCAN+rVV10) had the right sign in 12 of 13 cases where it lowers a measured adhesion, and in 6 of 11 where it raises one (3 of 11 before we found values on oxides' faces unsound, and stopped counting them). With the guest kept on the wire's face those were 9 of 13 and 9 of 11. Most of the measurements are loose, and a bare face can be far more reactive than a real one.", "with_the_guest_on_the_face_of_the_wire": {"form": "in place of Cu, 0.2 Å beneath the outermost plane of the face of Cu", "r²SCAN": {"site_without_the_guest": {"neighbours": "4 Cu at a mean 2.39 Å"}, "guest_to_neighbours_A": {"Cu": [2.28, 2.28, 2.28, 2.28]}, "largest_move_of_the_host_A": 0.08, "guest_Bader_charge_e": 0.22, "change_in_work_function_eV": 0.38, "segregation_energy_eV": -0.42}, "change_in_work_of_separation_eV_per_guest": {"r²SCAN": -0.08, "PBEsol": -0.06, "RPBE": 0.13}, "at_this_coverage": {"r²SCAN": {"J_m2": -0.02, "percent_of_the_clean_work": -1.1}}, "agreement": "The methods disagree on the sign. In r²SCAN and PBEsol it lowers the work of separation of the interface. In RPBE it raises the work of separation of the interface. They span 0.21 eV, or 162% of the largest."}, "with_the_guest_on_the_face_of_the_other_material": {"form": "added, 1.6 Å beyond the outermost plane of the face of TiN", "r²SCAN": {"guest_to_neighbours_A": {"N": [1.78]}, "largest_move_of_the_host_A": 0.13, "guest_Bader_charge_e": 0.13, "change_in_work_function_eV": 0.86, "segregation_energy_eV": 0.93}, "change_in_work_of_separation_eV_per_guest": {"r²SCAN": 1.27, "PBEsol": 1.46, "RPBE": 1.22}, "at_this_coverage": {"r²SCAN": {"J_m2": 0.24, "percent_of_the_clean_work": 17.0}}, "agreement": "The methods agree on the sign. In r²SCAN, PBEsol and RPBE it raises the work of this parting, which isn't the easiest. They span 0.24 eV, or 16% of the largest."}}, "structure": {"about": "The lowest form at the interface, relaxed in r²SCAN, in Å, from the guest outwards. The interface is normal to z.", "cell": [[-7.585, 5.057, 0.0], [-5.057, -7.585, 0.0], [3.792, -2.528, 23.66]], "atoms": "Si 0.00 0.00 0.00; Cu -0.84 1.24 -1.72; Cu -0.86 -1.38 -1.64; Cu 0.42 2.30 0.34; Cu 2.25 0.07 0.77; Cu 0.55 -2.20 0.77; Cu -2.24 -0.51 0.77; Cu 1.65 -1.33 -1.39; Cu 1.74 1.16 -1.45; Ti -0.04 -0.08 2.72; Cu -2.08 1.92 0.18; Cu -1.74 -2.77 0.07; Cu 0.47 -0.10 -3.32; N -0.46 2.00 2.78; N 2.08 0.30 2.79; N -2.16 -0.53 2.78; N 0.39 -2.22 2.78; Cu 2.96 2.48 0.39; Cu -3.41 1.05 -1.59; Cu -3.38 -1.44 -1.39; Cu -2.15 -0.14 -3.34; Cu 2.94 -2.72 0.24; Ti 1.64 2.42 2.80; Ti -2.62 1.57 2.79; Cu -0.95 3.91 -0.98; Cu 0.42 2.49 -3.31; Ti 2.51 -1.83 2.83; Ti -1.72 -2.69 2.77; Cu 1.62 3.66 -1.44; Cu 0.40 -2.64 -3.34; Cu 2.98 -0.12 -3.21; Cu 1.67 -3.82 -1.60; Cu -0.89 -4.03 -1.71; Cu 4.28 0.91 -1.00; Cu -2.14 2.46 -3.32; Cu 0.36 -4.64 0.18; Cu -4.65 -0.09 0.23; Cu 4.59 -1.01 0.85; Cu -2.20 -2.67 -3.31; N -0.04 -0.11 4.82; Cu 0.99 4.75 0.75; Ti -0.87 4.02 2.79; Cu 2.89 2.34 -3.31; Ti 4.16 0.81 2.80; Cu -3.39 3.55 -1.48; Cu 2.92 -2.62 -3.31; Ti -4.26 -0.93 2.81; Ti 0.85 -4.32 2.77; Cu -0.86 1.16 -5.05; Ti -0.47 1.98 4.88; Ti 2.06 0.30 4.87; Cu -0.87 -1.38 -5.08; Ti -2.13 -0.54 4.87; Ti 0.37 -2.21 4.87; N 3.74 2.83 2.77; N 1.21 4.53 2.78; Cu 1.68 1.14 -5.09; Cu 1.68 -1.37 -5.08; N 4.60 -1.38 2.81; N 2.91 -3.91 2.81; N 1.65 2.42 4.82; N -2.57 1.57 4.85; Cu -4.67 -0.14 -3.32; N 2.49 -1.80 4.86; N -1.72 -2.64 4.82; Cu 0.35 4.94 -3.21; Cu -1.32 5.85 0.86; Cu 0.40 -5.23 -3.33; Cu -3.41 1.16 -5.08; Cu -2.12 4.93 -3.17; Cu -5.94 -1.27 -1.48; Cu -3.42 -1.40 -5.09; Cu -0.87 3.70 -5.07; N -0.88 4.10 4.83; N 4.17 0.73 4.83; Cu -0.89 -3.93 -5.07; Cu 1.64 3.68 -5.10; N -4.25 -0.96 4.85; N 0.81 -4.32 4.84; Cu 1.65 -3.92 -5.09; Cu 4.19 1.12 -5.07; Ti 1.22 4.53 4.87; Ti 3.77 2.84 4.88; Ti 4.60 -1.37 4.87; Cu 0.39 -0.11 -6.86; Ti 2.91 -3.91 4.91; Ti -0.04 -0.10 6.96; N 6.27 1.15 2.81; Cu -3.39 3.70 -5.08; Cu -2.14 -0.11 -6.85; Cu 0.38 2.41 -6.86; N -0.46 1.99 6.99; N 2.07 0.31 6.98; N -2.15 -0.54 6.99; N 0.39 -2.22 6.99; Cu 0.39 -2.65 -6.85; Cu 2.93 -0.12 -6.88; Ti 1.65 2.41 6.95; Cu -2.13 2.42 -6.86; Ti -2.57 1.57 6.98; Ti 2.49 -1.80 6.98; Ti -1.72 -2.65 6.95; Cu -2.14 -2.65 -6.86; Cu 2.92 2.41 -6.87; Cu -5.94 -1.41 -5.08; Ti 6.28 1.14 4.87; Ti -0.88 4.09 6.96; Ti 4.17 0.74 6.96; Ti -4.25 -0.95 6.98; Ti 0.81 -4.33 6.98; Cu -4.67 -0.12 -6.87; N 1.23 4.52 6.98; N 3.76 2.84 6.99; Cu 0.38 4.94 -6.88; N 4.59 -1.38 7.00; N 2.91 -3.91 7.03; Cu 0.38 -5.19 -6.86; Cu -4.67 2.41 -6.86; Cu -2.14 4.94 -6.88; Cu -0.89 1.14 -8.64; Cu -0.88 -1.38 -8.65; Cu 1.66 1.15 -8.66; Cu 1.64 -1.37 -8.64; N -0.03 -0.11 9.03; Ti 2.02 0.31 9.03; Ti -0.45 2.03 9.03; Ti -2.10 -0.55 9.03; Ti 0.34 -2.21 9.03; Cu -3.41 1.16 -8.65; Cu -3.40 -1.39 -8.64; N 1.65 2.41 8.99; Cu -0.87 3.68 -8.67; N 6.29 1.15 6.99; Cu -0.87 -3.90 -8.64; Cu 1.64 3.67 -8.66; N -1.73 -2.64 9.03; N 2.51 -1.78 9.11; Cu 4.18 1.14 -8.67; N 4.18 0.73 9.03; Cu -3.40 3.67 -8.66; N 0.78 -4.31 9.11; Ti 3.75 2.80 9.03; Ti 1.27 4.52 9.03; Ti 4.60 -1.33 9.03; Ti 2.91 -3.91 9.07; Cu 0.38 -0.09 -10.43; Cu -5.93 1.14 -8.65; Cu -5.94 -1.38 -8.67; Cu -2.17 -0.12 -10.43; Cu 0.35 2.39 -10.43; Cu 0.41 -2.64 -10.43; Cu 2.90 -0.14 -10.47; Cu -2.12 2.40 -10.47; Cu -2.14 -2.67 -10.43; N 5.04 -3.50 9.11; Ti 6.28 1.11 9.03; Cu 2.95 2.44 -10.43; N 6.71 -0.96 9.03; Cu -4.65 -0.14 -10.43; N 3.31 -6.04 9.11; Cu 0.38 1.13 11.48; Cu 0.40 4.97 -10.47; Cu 0.35 -1.39 11.55; Cu 2.82 -1.46 11.21; Cu -4.69 2.44 -10.43; Cu -2.14 4.94 -10.44; Cu -2.11 -1.36 11.55; Cu 2.94 1.15 11.47; Cu 0.47 -3.99 11.21; Cu 0.36 3.68 11.47; Cu -2.14 -3.88 11.48; Cu 2.91 -3.91 11.65; Cu -7.22 -0.10 -10.47; Cu 5.46 1.11 11.55; Cu 5.43 -1.34 11.55; Cu 5.36 -3.82 11.21; Cu 3.00 -6.35 11.21"}, "run_times": ["relaxations with the learned potential PET-MAD, which propose the guest's sites, 3 runs (108 to 177 atoms): 118 to 588 s each on 16 vCPUs (AMD EPYC, Intel Xeon).", "r²SCAN relaxation, 4 runs (108 to 109 atoms): 95 to 189 s each on 8 vCPUs (AMD EPYC, Intel Xeon).", "r²SCAN single point, with a search for lower electronic states, in the DFT code, 2 runs (108 to 177 atoms): 36 to 73 s each on one H200.", "r²SCAN single point, with a search for lower electronic states, in the DFT code, 9 runs (108 to 177 atoms): 763 to 3,817 s each on 16 vCPUs (AMD EPYC, Intel Xeon).", "PBEsol stresses of the perfect crystal, for its lattice, in the DFT code (1 atoms): 4 s on 16 vCPUs (AMD EPYC).", "PBEsol single point, with a search for lower electronic states, in the DFT code, 4 runs (108 to 177 atoms): 22 to 48 s each on one H200.", "RPBE stresses of the perfect crystal, for its lattice, in the DFT code (1 atoms): 5 s on 16 vCPUs (AMD EPYC).", "RPBE single point, with a search for lower electronic states, in the DFT code, 3 runs (108 to 177 atoms): 25 to 46 s each on one H200.", "RPBE single point, with a search for lower electronic states, in the DFT code, 5 runs (108 to 178 atoms): 30 to 48 s each on one H100.", "r²SCAN relaxation, 12 runs (177 to 178 atoms): 274 to 915 s each on 16 vCPUs (AMD EPYC, Intel Xeon).", "PBEsol single point, with a search for lower electronic states, in the DFT code, 4 runs (177 to 178 atoms): 41 to 57 s each on one H100.", "r²SCAN relaxation (177 atoms): 19 s on one H200.", "r²SCAN relaxation, 6 runs (177 to 178 atoms): 18 to 24 s each on one H100.", "r²SCAN single point, with a search for lower electronic states, in the DFT code, 3 runs (177 to 178 atoms): 74 to 84 s each on one H100."]}